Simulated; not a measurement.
{"formula": "LaRu4P12", "space_group": "Im-3", "property": "the elastic constants, and the bulk, shear and Young's moduli, in HSE06+D3", "method": {"name": "small strains in HSE06, starting from the crystal as relaxed in HSE06+D3", "program": "dft", "run_in": "HSE06+D3", "as_run": ["The DFT code strained the relaxed crystal in HSE06+D3. Its stresses are corrected for a coarse k-mesh by runs of r²SCAN+rVV10. r²SCAN+rVV10 has next to no gap there, so a second coarse mesh checks that correction."], "in_general": "The crystal is relaxed in HSE06, with D3 dispersion if its ground state is in HSE06+D3 or has layers, chains or molecules, and strained slightly along each independent direction, in its magnetic order. Each cell's atoms are relaxed on a coarse k-mesh, and r²SCAN's change of stress on a fine one corrects for that, except in magnetic, correlated or nearly gapless insulators. The moduli are Hill's means at 0 K. The DFT code relaxes the crystal and each strained cell's atoms, and gives the stresses. Our own scripts combine them and fit the constants.", "caveats": ["Those differ slightly, which adds to the error of any difference between the runs, and can by itself fail a check."]}, "notes": ["The DFT code strained the relaxed crystal in HSE06+D3. Its stresses are corrected for a coarse k-mesh by runs of r²SCAN+rVV10. r²SCAN+rVV10 has next to no gap there, so a second coarse mesh checks that correction."], "values": {"bulk_modulus_in_HSE06+D3_in_GPa": 202, "shear_modulus_in_HSE06+D3_in_GPa": 121, "Young's_modulus_in_HSE06+D3_in_GPa": 302}, "structure": {"cell": {"a": 7.94}, "sites": [["La", "2a", 0, 0, 0], ["Ru", "8c", 0.25, 0.25, 0.25], ["P", "24g", 0, 0.144, 0.359]], "relaxed_in": "HSE06+D3", "starting_structure": "a calculated one from the Materials Project"}, "notes_on_the_results": {"notes": ["Elastic constants in GPa (atoms relaxed under strains of about 2%): C₁₁ = 357, C₁₂ = 124, C₄₄ = 123.", "A polycrystal, by Hill's mean: bulk modulus 202 GPa, shear modulus 121 GPa, Young's modulus 302 GPa, Poisson's ratio 0.25.", "With 125 k-points on the coarse mesh in place of 64, the bulk and shear moduli are 202 and 121 GPa, and single strains' stiffnesses move by up to 1%.", "Held at HSE06+D3's lattice and not its own, and with its atoms relaxed, r²SCAN+rVV10 gives a bulk modulus of 219 GPa and a shear modulus of 120 GPa."], "on_the_method": {"caveats": ["With 125 k-points on the coarse mesh in place of 64, the bulk and shear moduli are 202 and 121 GPa, and single strains' stiffnesses move by up to 1%."]}}, "run_times": {"this_calculation": ["r²SCAN+rVV10 relaxation in a fixed cell for the elastic constants, 3 runs (17 atoms, 9×9×9 k-mesh): from 16 s (3 steps) to 73 s (5 steps) on 16 vCPUs (AMD EPYC), summing to 2.7 min.", "HSE06+D3 relaxation in a fixed cell for the elastic constants, 2 runs (17 atoms, 4×4×4 k-mesh, 4 steps): 3.2 to 3.6 min each on 16 vCPUs (AMD EPYC).", "r²SCAN+rVV10 single point for the elastic constants, 2 runs (17 atoms, 4×4×4 k-mesh): 6 to 7 s each on 4 vCPUs (AMD EPYC).", "r²SCAN+rVV10 single point for the elastic constants, 2 runs (17 atoms, 5×5×5 k-mesh): 5 to 8 s each on 16 vCPUs (AMD EPYC).", "r²SCAN+rVV10 single point for the elastic constants, 2 runs (17 atoms, 9×9×9 k-mesh): 17 to 19 s each on 16 vCPUs (AMD EPYC).", "HSE06+D3 single point for the elastic constants (17 atoms, 5×5×5 k-mesh): 2.4 min on 32 vCPUs (AMD EPYC).", "HSE06+D3 single point for the elastic constants (17 atoms, 5×5×5 k-mesh): 3.2 min on 16 vCPUs (AMD EPYC).", "Together these used 4.9 vCPU-hours."]}}